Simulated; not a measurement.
{"formula": "Ba2BiTaO6", "space_group": "Fm-3m", "property": "elastic stiffness", "method": {"name": "r²SCAN, from the stresses under strains of about 1% with the atoms relaxed, at 0 K", "program": "dft", "known_error": "In our tests of r²SCAN on semiconductors and insulators without moments, the bulk modulus was typically 6% from the measured one (167 crystals), and the shear modulus 4%, mostly too high (57)."}, "notes": ["The constants are the independent ones, in Voigt's notation.", "The first three moduli are a polycrystal's, as Hill's means of Reuss's and Voigt's bounds, and they give the sound speeds and the Debye temperature. The hydrostatic bulk modulus is a single crystal's, in the limit of zero pressure. The minimum conductivity is Cahill's estimate of what vibrations alone would carry in the same solid fully disordered, at high temperature, and isn't the crystal's.", "An elastically stable crystal can still have unstable vibrations.", "The values leave out spin–orbit coupling.", "The remaining notes are on the crystal's structure and ground state.", "A real form can lie above another if it is made at high pressure or temperature. DFT can also misrank two forms, as r²SCAN puts rutile above anatase, and hcp Co above bcc.", "With spin–orbit coupling a gap in r²SCAN is usually too narrow, so it needn't be nearer the real one than the gap without."], "caution": "The crystal's structure or ground state is in some doubt; see the notes after the results.", "structure": {"cell": {"a": 8.605}, "sites": [["Ba", "8c", 0.25, 0.25, 0.25], ["Bi", "4a", 0, 0, 0], ["Ta", "4b", 0.5, 0.5, 0.5], ["O", "24e", 0.2692, 0, 0]], "relaxed_in": "r²SCAN", "starting_structure": "a calculated one from the Materials Project"}, "values": {"bulk_modulus_GPa": 141, "shear_modulus_GPa": 61.9, "young_modulus_GPa": 162, "poisson_ratio": 0.31, "elastically_stable": true, "elastic_constants_GPa": {"C11": 277, "C12": 72.5, "C44": 43.7}, "density_g_per_cm3": 7.93, "hydrostatic_bulk_modulus_GPa": 141, "bulk_modulus_bounds_GPa": [141, 141], "shear_modulus_bounds_GPa": [56.7, 67.1], "universal_anisotropy_index": 0.92, "bulk_over_shear_modulus": 2.27, "young_moduli_along_x_y_z_GPa": [247, 247, 247], "linear_compressibilities_along_x_y_z_per_TPa": [2.37, 2.37, 2.37], "longitudinal_sound_speed_km_per_s": 5.3, "transverse_sound_speed_km_per_s": 2.79, "mean_sound_speed_km_per_s": 3.12, "debye_temperature_K": 370, "minimum_lattice_thermal_conductivity_W_per_m_K": 0.96}, "ground_state": {"method": "r²SCAN", "program": "dft", "energy_above_hull_meV_per_atom": 25, "magnetic_order": "none"}, "notes_on_the_results": {"notes": ["The remaining notes are on the crystal's structure and ground state.", "Another structure of this formula, one from the Materials Project in space group C2/m, lies 15 meV per atom below the crystal.", "Without spin–orbit coupling, a wide gap in r²SCAN of an oxide of Bi is typically within about 10% of the measured edge of absorption."]}, "run_times": {"this_property": ["r²SCAN relaxation in a fixed cell for the elastic constants, 3 runs (10 atoms, 5×5×5 k-mesh): from 10 s (1 step) to 30 s (4 steps) on 4 vCPUs (AMD EPYC), summing to 68 s."]}}